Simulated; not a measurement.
{"formula": "ZnAl3", "space_group": "Pm-3m", "property": "optical response and colour of a metal", "method": {"name": "r²SCAN", "program": "dft", "known_error": "In our tests on 21 metals, its reflectance near 633 nm missed the measured one by 4 percentage points in the median, but by 19 to 28 in copper, TiN and AuAl₂, and in an earlier test by 38 in VN."}, "notes": ["The spectrum is that of independent particles, without local fields or spin–orbit coupling. The free electrons' damping isn't calculated, but taken as 0.1 eV. The transitions between bands are smeared by 0.1 eV, and their lifetimes, which would smooth peaks and dips, are left out.", "A reflectance is a flat surface's at normal incidence, and the colour is that of its mirror reflection in daylight. They and ε are means over polarisations. The film is free-standing and has that mean ε, and the sunlight is AM1.5G. The sphere is far smaller than the wavelength, and a value for a range is a mean over photon energy. The dip is the lowest clear local minimum from 390 to 750 nm, and its place is only rough.", "The lowest plasmon is taken as the first energy at which ε₁ rises through zero with an ε₂ under 2, or under 5 if that zero is sharp. The strongest peak of energy loss can lie far higher. Over 8 eV ε₁ often grazes zero, so the plasmon can be many eV wide, and another zero could have counted. Its energy hasn't been tested against measurement."], "caution": "The crystal's structure or ground state is in some doubt; see the notes after the results.", "values": {"unscreened_plasma_energy_of_free_electrons_eV": 11.87, "lowest_plasmon_eV": 15.72, "interband_onset_eV": null, "reflectance_percent": {"450 nm": 88, "550 nm": 86, "633 nm": 81, "650 nm": 79}, "permittivity_at_633_nm": {"ε1": -40, "ε2": 43}, "dip_in_reflectance": {"wavelength_nm": 690, "reflectance_percent": 76}, "interband_ε2": {"0.5 eV": 77, "0.75 eV": 65, "1 eV": 24, "1.25 eV": 14, "1.5 eV": 13, "2 eV": 38, "3 eV": 8.3, "5 eV": 1.3}, "plasmonic_quality_−ε1/ε2_at_633_nm": 0.93, "colour_CIELAB": {"L*": 94, "a*": -2, "b*": -2, "C*": 2}, "sunlight_absorbed_by_an_opaque_piece_percent": 11, "daylight_through_a_10_nm_film_percent": 7, "absorption_of_a_small_sphere_in_water_um2_per_um3": {"400 to 700 nm": 3.6, "700 to 1350 nm": 1.1}, "mean_interband_ε2_from_800_to_2500_nm": 34}, "structure": {"cell": {"a": 3.973}, "sites": [["Zn", "1a", 0, 0, 0], ["Al", "3c", 0, 0.5, 0.5]], "relaxed_in": "r²SCAN", "starting_structure": "a calculated one from the Materials Project"}, "ground_state": {"method": "r²SCAN", "program": "dft", "energy_above_hull_meV_per_atom": 41, "magnetic_order": "none"}, "notes_on_the_results": {"notes": ["With the transitions between bands, the lowest plasmon lies at 15.72 eV, where the mean ε₁ rises through zero and ε₂, with the free electrons' part, is 0.19.", "Up to 8 eV, the mean ε₂ of the transitions between bands has a local peak of 43 at 1.9 eV. It is already over 1 at 0.3 eV, the lowest energy that is looked at, so no onset is given. A clear window, in which it stays under 1 just above the plasmon, is looked for only where the plasmon lies under 5 eV.", "Between 0.5 and 5 eV, a small sphere of it in water absorbs with its most prominent peak at 1.76 eV, where its cross-section for each volume is 4.1 μm² per μm³ and ε is −25 + 31i. By 5 eV that cross-section has risen further, to 26. The sphere's plasmon needs ε₁ near −3.5 and a small ε₂.", "The remaining notes are on the crystal's structure and ground state.", "Another structure of this formula, one from Alexandria in space group R-3m, lies 21 meV per atom below the crystal."]}, "run_times": {"this_property": ["r²SCAN single point with independent-particle optics (4 atoms, 11×11×11 k-mesh, 33 bands, k·p interpolation between the k-points): 24 s on 4 vCPUs (Intel Xeon)."]}}